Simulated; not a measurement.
{"formula": "Ti6IrPt", "space_group": "Pm-3", "property": "plasma frequency and Fermi velocity", "method": {"name": "r²SCAN", "program": "The DFT code and BoltzTraP2 26.3.1", "known_error": "In our tests on 28 metals, its plasma frequencies missed the measured ones by 13% in the median and were mostly too high, most of all in the magnets Fe and FeSn, at 1.7 and 2.6 times the measured."}, "notes": ["BoltzTraP2 interpolated the bands from 686 irreducible k-points. The sums over the Fermi surface are at 300 K, without spin–orbit coupling. The plasma frequency is Drude's, unscreened. All electrons are taken to have one mean free path λ, which isn't calculated. Correlations that make electrons heavier are left out.", "These are the figures of the magnetic order that is given, and can change much with that order."], "caution": "The crystal's structure or ground state is in some doubt; see the notes after the results.", "structure": {"cell": {"a": 5.018}, "sites": [["Ti", "6f", 0.2488, 0, 0.5], ["Ir", "1a", 0, 0, 0], ["Pt", "1b", 0.5, 0.5, 0.5]], "relaxed_in": "r²SCAN", "starting_structure": "a calculated one from the Open Quantum Materials Database"}, "values": {"plasma_frequency_eV": 3.18, "rms_fermi_velocity_1e5_m_per_s": 2.84, "resistivity_times_mean_free_path_1e-16_ohm_m2": 14.6, "spin_polarisation_of_current_percent": 13}, "ground_state": {"method": "r²SCAN", "program": "dft", "energy_above_hull_meV_per_atom": 0, "magnetic_order": "ferrimagnetic"}, "notes_on_the_results": {"notes": ["The mean plasma frequency is 2.40 eV for the majority spin and 2.10 eV for the minority spin, which add in squares. In these sums the two spins have 0.39 and 0.37 states per eV and atom, with root-mean-square velocities of 2.97 and 2.69 × 10⁵ m/s. With one relaxation time, the current's spin polarisation is 13%, in favour of the majority spin.", "The remaining notes are on the crystal's structure and ground state.", "DFT often gives a metal weak moments that the real one lacks, so this one's may not be real."]}, "run_times": {"this_property": ["r²SCAN single point with band energies, 5 runs (8 atoms, 686 k-points, spin-polarised): from 17 s (bands at 125 k-points) to 30 s (bands at 686 k-points) on 16 vCPUs (AMD EPYC), summing to 1.9 min.", "BoltzTraP2, band interpolation and Boltzmann transport, 3 runs (8 atoms): from 8 s (16 bands, 125 irreducible k-points) to 12 s (18 bands, 686 irreducible k-points) on 4 vCPUs (AMD EPYC), summing to 28 s.", "Together these used 32 vCPU-minutes."]}}